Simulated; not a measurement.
{"formula": "SrSn", "space_group": "Cmcm", "property": "electric field gradients and quadrupole couplings", "method": {"name": "r²SCAN", "program": "dft", "known_error": "In our tests on 74 crystals, 83 quadrupole couplings of various elements lay typically 10% from the measured ones, and within 25% four times in five, though small ones can be far off."}, "notes": ["The gradients are for atoms at rest. Vzz is the tensor's principal value of largest size. A coupling is the size of eQVzz/h, for the isotope's tabulated quadrupole moment Q (Stone, IAEA, INDC(NDS)-0833, 2021). A site's number counts its element's sites in the structure's order.", "Spin–orbit coupling is left out, which can move the gradients at and beside Sn. In our tests it moved some heavy elements' by next to nothing, and Bi's in Bi₂Se₃ by over half.", "The remaining notes are on the crystal's structure and ground state.", "A crystal with this formula and space group has been made, but this one began from another, predicted structure, and needn't have the same arrangement of atoms."], "caution": "Some of these results are doubtful; see the notes after them.", "values": {"sites": {"Sr1": {"Vzz_1e21_V_per_m2": 3.52, "asymmetry": 0.08, "Vzz_axis": "along b", "isotope": "87Sr", "quadrupole_coupling_size_MHz": 25.9, "highest_NQR_line_MHz": 4.32}, "Sr2": {"Vzz_1e21_V_per_m2": 2.4, "asymmetry": 0.01, "Vzz_axis": "along a", "isotope": "87Sr", "quadrupole_coupling_size_MHz": 17.7, "highest_NQR_line_MHz": 2.94}, "Sn": {"Vzz_1e21_V_per_m2": -18.0, "asymmetry": 0.61}}}, "structure": {"cell": {"a": 5.091, "b": 14.954, "c": 7.335}, "sites": [["Sr", "4c", 0, 0.0417, 0.25], ["Sr", "4c", 0, 0.7765, 0.25], ["Sn", "8f", 0, 0.4018, 0.0497]], "relaxed_in": "r²SCAN", "starting_structure": "a calculated one from the Alexandria database"}, "ground_state": {"method": "r²SCAN", "program": "dft", "energy_above_hull_meV_per_atom": 14, "magnetic_order": "none"}, "notes_on_the_results": {"notes": ["At Sn, a coarser mesh of k-points may change the gradient by up to a quarter, or by 0.04 × 10²¹ V/m² where it is small.", "The remaining notes are on the crystal's structure and ground state.", "The crystal lies 14 meV per atom above another structure of this formula, a measured one (COD 1541229) in space group Cmcm too but with its atoms arranged differently."]}, "run_times": {"this_property": ["r²SCAN single point with electric field gradients, 2 runs (8 atoms): 7 s (648 k-points) and 14 s (1,536 k-points) on 16 vCPUs (AMD EPYC)."]}}